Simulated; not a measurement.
{"material": "amorphous H₃₂N₃₁Si₃₀B₇ at 2.419 g/cm³", "nominal_atomic_percent": {"B": 7.0, "H": 32.0, "N": 31.0, "Si": 30.0}, "how_its_cells_were_made": "Learned potentials (NEPs) cooled 6 melts of about 128 atoms (starting temperature 3500 to 3800 K) at 7.8 to 33 K/ps, at the stated density. Of several coolings of each, the amorphous one of lowest energy was annealed by the learned potential PET-MAD. The amorphous ones were 1 from NEP89 and 5 from the NEP fitted to PBEsol. VASP, in r²SCAN+rVV10 without spin, then relaxed each glass's atoms at 0 K. Springs hindered gas molecules from forming while it was hot. The density is an input. So fast a quench leaves far more dangling bonds than a real film has, and the composition may really crystallise or unmix.", "cell": "Number 4 of 6. One cell's values scatter about the glass's.", "atoms_in_the_cell": {"B": 9, "H": 41, "N": 40, "Si": 38}, "structure": {"method": "A learned potential's quench, last relaxed in r²SCAN+rVV10 by our DFT code.", "cubic_cell_side_angstrom": 10.663, "positions_angstrom": {"B": [[0.97, 9.81, 4.46], [2.48, 5.45, 6.81], [9.25, 2.18, 6.96], [4.94, 1.05, 1.86], [10.26, 0.77, 2.86], [4.11, 2.51, 10.47], [10.13, 0.75, 1.12], [9.68, 6.86, 3.71], [4.7, 4.49, 1.8]], "H": [[2.18, 0.45, 5.2], [3.14, 6.88, 8.76], [5.55, 7.03, 9.37], [3.56, 4.09, 1.85], [1.1, 0.56, 6.97], [8.2, 2.42, 3.14], [3.88, 0.51, 1.87], [1.47, 2.38, 5.55], [4.59, 3.58, 0.18], [7.43, 7.25, 9.8], [8.98, 6.48, 4.61], [9.15, 6.68, 0.49], [6.07, 1.82, 0.17], [7.96, 2.31, 1.03], [2.84, 5.22, 3.76], [8.1, 1.02, 9.13], [4.94, 5.29, 4.97], [1.72, 5.78, 7.69], [0.94, 5.58, 5.3], [2.51, 0.56, 8.66], [9.26, 1.12, 0.4], [0.71, 6.57, 9.61], [0.31, 10.03, 5.42], [0.03, 1.94, 3.13], [10.05, 8.97, 7.03], [9.15, 0.62, 3.39], [6.39, 4.56, 10.35], [9.0, 10.12, 4.94], [6.38, 8.85, 9.94], [5.94, 8.57, 7.34], [3.01, 4.34, 10.51], [1.37, 2.83, 1.19], [0.18, 3.65, 6.46], [7.0, 6.89, 5.6], [4.62, 4.99, 8.78], [4.78, 6.79, 7.13], [2.75, 3.2, 3.45], [1.88, 6.96, 3.11], [4.28, 6.06, 0.58], [10.57, 7.49, 4.19], [3.07, 2.29, 0.38]], "N": [[7.16, 3.99, 9.99], [9.93, 3.76, 10.52], [6.3, 2.83, 7.18], [6.82, 6.56, 3.06], [2.82, 4.06, 6.89], [0.86, 2.69, 8.55], [3.85, 1.54, 6.46], [0.3, 8.18, 1.43], [5.01, 5.74, 1.19], [1.21, 8.96, 8.87], [7.2, 4.38, 4.89], [8.41, 4.6, 2.04], [3.74, 9.54, 9.96], [5.27, 8.36, 1.28], [6.16, 0.13, 2.31], [5.13, 1.43, 0.32], [2.78, 9.27, 2.01], [3.23, 9.39, 6.96], [9.34, 8.9, 9.86], [9.25, 5.57, 6.43], [2.66, 7.09, 0.55], [0.49, 10.64, 0.49], [6.9, 5.39, 7.64], [2.16, 4.56, 9.96], [6.03, 1.8, 4.5], [10.12, 3.92, 4.04], [0.64, 10.42, 3.23], [4.42, 10.13, 4.43], [2.05, 8.81, 4.58], [8.08, 8.73, 1.74], [8.63, 2.11, 5.65], [0.61, 5.31, 1.65], [5.69, 3.95, 2.67], [6.53, 9.83, 10.24], [2.91, 6.52, 5.96], [3.47, 2.88, 4.1], [4.24, 7.4, 3.56], [8.82, 3.13, 7.99], [5.54, 0.54, 8.42], [3.88, 2.6, 8.95]], "Si": [[1.36, 6.87, 1.77], [8.5, 7.68, 8.86], [7.58, 5.62, 6.07], [6.97, 2.76, 5.54], [3.77, 6.06, 4.53], [1.12, 9.66, 1.79], [6.61, 9.49, 1.35], [2.69, 9.77, 8.56], [7.18, 10.63, 8.67], [2.17, 6.39, 9.75], [2.27, 8.13, 6.14], [4.91, 1.96, 7.72], [2.44, 3.37, 8.49], [0.47, 8.06, 7.52], [10.17, 3.81, 8.81], [9.91, 6.07, 7.97], [10.45, 4.72, 5.51], [3.63, 8.55, 0.72], [9.9, 5.18, 2.78], [5.0, 0.03, 9.93], [9.34, 2.37, 4.05], [3.46, 0.01, 5.78], [8.07, 7.78, 3.25], [4.97, 2.49, 3.29], [7.7, 9.42, 4.92], [0.13, 1.19, 7.88], [5.38, 6.99, 2.31], [8.34, 3.67, 0.59], [9.38, 8.12, 0.77], [7.39, 8.89, 7.17], [6.02, 0.11, 4.05], [5.44, 6.09, 8.23], [0.81, 4.03, 0.57], [7.26, 3.81, 8.28], [2.89, 2.74, 5.68], [7.07, 4.84, 3.17], [10.66, 10.02, 9.57], [3.44, 8.94, 3.58]]}}, "density": {"method": "It's an input.", "g_per_cm3": 2.42}, "pressure": {"method": "The static pressure at that density, in r²SCAN+rVV10 by our DFT code.", "known_error": "It was within 1.5 GPa of VASP's in 19 films. It depends on the quench, and isn't a prediction of a deposited film's stress.", "gpa": 3.5}, "thermal_conductivity": {"method": "Calculated by the harmonic theory of Allen and Feldman, in r²SCAN+rVV10 without spin, by our plane-wave PAW DFT code. That relaxed the cell's atoms again at its volume, to 0.003 eV/Å, and found its force constants by perturbation theory, at 500 eV and the k-point (¼, ¼, ¼). They were interpolated to 4×4×4 wavevectors, with the long-ranged forces of the Born charges. A mode's diffusivity sums its couplings to the others by the heat flux, and we gave that sum's delta function a Gaussian's standard deviation of 1.8 meV, which is four spacings of the lower half of the modes. The modes have Bose–Einstein statistics, and the structure is frozen at every temperature. Anharmonicity, the long free paths of sound waves, any electrons' heat and a film's interfaces are left out.", "known_error": "It failed its check, and can read far too low. For 17 films of silicon nitride, silicon and carbon at room temperature, it gave a median 0.7 of the measured value, and 0.4 to 1.0 for eight in ten. It told them apart no better than one constant does. Hydrogenated silicon came out at a third of the measured value, and a bulk diamond-like carbon at under a tenth. Three carbon films read 0.8 to 1.5 at room temperature, and 0.4 to 0.9 at 100 K.", "cautions": ["Some of these results are doubtful; see the notes after them."], "at_300_k_w_per_m_k": 0.955, "along_x_y_and_z_at_300_k_w_per_m_k": [0.859, 0.884, 1.12], "by_temperature_w_per_m_k": {"100 K": 0.395, "150 K": 0.602, "200 K": 0.754, "250 K": 0.868, "300 K": 0.955, "400 K": 1.07, "500 K": 1.15, "600 K": 1.2}, "notes_on_the_results": {"cautions": ["In this cell, halving or doubling the Gaussian changes the value at 100 K by 13%."]}}, "dielectric_response": {"method": "Perturbation theory in r²SCAN+rVV10 by our DFT code, on a shifted 2×2×2 mesh, with the ions' part from the harmonic modes at Γ. One soft mode can dominate that part in a cell.", "known_error": "These weren't checked against measurements, and defect levels in a quenched cell's gap can inflate them. In 16 cells the electronic constant was a median 7% above that of a method in VASP, and the static one 11%.", "electronic_dielectric_constant": 4.47, "static_dielectric_constant": 7.48, "mean_born_charges_e": {"B": 1.04, "H": -0.31, "N": -2.46, "Si": 2.68}}, "run_times": ["r²SCAN+rVV10 relaxation, perturbation theory with a field and Allen–Feldman sums in our DFT code (128 atoms): 813 s on 16 vCPUs (AMD EPYC)."]}